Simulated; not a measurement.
{"formula": "C28H32N2Si2", "space_group": "P-1", "property": "band gap under pressure", "method": {"name": "r²SCAN+rVV10, from cells of slightly less and more volume with the shape and atoms relaxed, at 0 K", "program": "dft", "known_error": "In our tests of r²SCAN on nine mostly stiff crystals without moments, the gap's dE/d ln V was on average 1.0 eV from the measured one and its dE/dP 7 meV per GPa, though a soft crystal's error per GPa can be many times that."}, "notes": ["Its molecules, chains or layers are only weakly bound to one another, so the modulus, and any slope per GPa, is rough.", "The remaining notes are on the crystal's structure and ground state.", "In a crystal of molecules, the gap in r²SCAN+rVV10 was typically 35 to 45% narrower than by G₀W₀ in our tests."], "caution": "Some of these results are doubtful; see the notes after them.", "values": {"gap_slope_with_pressure_meV_per_GPa": -120, "gap_slope_with_log_volume_eV": 1.14, "least_direct_gap_slope_with_log_volume_eV": 0.92, "hydrostatic_bulk_modulus_GPa": 9.5}, "structure": {"cell": {"a": 6.007, "b": 8.368, "c": 13.071, "alpha": 103.59, "beta": 99.66, "gamma": 96.27}, "sites": [["N", "2i", 0.1243, 0.1715, 0.4954], ["H", "2i", 0.0547, 0.1866, 0.5616], ["H", "2i", 0.0316, 0.9717, 0.8426], ["H", "2i", 0.125, 0.2808, 0.0489], ["H", "2i", 0.2276, 0.4493, 0.2409], ["H", "2i", 0.2413, 0.9419, 0.7633], ["H", "2i", 0.2609, 0.7086, 0.518], ["H", "2i", 0.2825, 0.8982, 0.8899], ["H", "2i", 0.2428, 0.9755, 0.3261], ["H", "2i", 0.2428, 0.6523, 0.0371], ["H", "2i", 0.2526, 0.8694, 0.0573], ["H", "2i", 0.3518, 0.2671, 0.3542], ["H", "2i", 0.2907, 0.7824, 0.1683], ["H", "2i", 0.3845, 0.5253, 0.6322], ["H", "2i", 0.3592, 0.19, 0.0974], ["H", "2i", 0.4039, 0.3977, 0.0887], ["H", "2i", 0.4272, 0.1774, 0.6673], ["Si", "2i", 0.3566, 0.2032, 0.9095], ["C", "2i", 0.0539, 0.2654, 0.4258], ["C", "2i", 0.0898, 0.5269, 0.7056], ["C", "2i", 0.1196, 0.4136, 0.2929], ["C", "2i", 0.1562, 0.6761, 0.5724], ["C", "2i", 0.1646, 0.4233, 0.7713], ["C", "2i", 0.1894, 0.3109, 0.3566], ["C", "2i", 0.2158, 0.9841, 0.8456], ["C", "2i", 0.2253, 0.5738, 0.6363], ["C", "2i", 0.2352, 0.335, 0.8278], ["C", "2i", 0.3055, 0.2745, 0.0489], ["C", "2i", 0.3137, 0.0881, 0.4965], ["C", "2i", 0.3571, 0.9881, 0.4022], ["C", "2i", 0.329, 0.7734, 0.0886], ["C", "2i", 0.4588, 0.0984, 0.5942]], "relaxed_in": "r²SCAN+rVV10", "starting_structure": "a measured one from the Crystallography Open Database"}, "ground_state": {"method": "r²SCAN+rVV10", "program": "dft", "energy_above_hull_meV_per_atom": 214, "band_gap_eV": 2.51, "magnetic_order": "none"}, "notes_on_the_results": {"notes": ["With 2% less and more volume (steps of 0.02 in ln V), and the shape and atoms relaxed, the pressure changes by +0.20 and −0.17 GPa, which is a bulk modulus of 9.5 GPa. Each 1% of volume changes a by 0.26%, b by 0.26% and c by 0.34%, and the angles too.", "The r²SCAN+rVV10 gap changes by −23 meV when squeezed and by +22 meV when stretched, so dE/d ln V is 1.14 eV and dE/dP is −119.9 meV per GPa.", "The least direct gap changes by −19 meV when squeezed and by +18 meV when stretched, so its dE/d ln V is 0.92 eV and its dE/dP is −97.0 meV per GPa.", "A slope of under 1 eV in the volume is within the method's error, so even its sign is unsure.", "The remaining notes are on the crystal's structure and ground state.", "Its volume ends 8% smaller than in the measured structure from which it began. The calculation leaves out thermal and zero-point expansion."]}, "run_times": {"this_property": ["r²SCAN+rVV10 relaxation in a fixed cell, 11 runs (64 atoms, 72 k-points): from 22 s (4 steps) to 3.0 min (8 steps) on 16 vCPUs, summing to 14 min.", "r²SCAN+rVV10 single point with band energies, 3 runs (64 atoms, 20 k-points, bands at 45 k-points): 9 to 10 s each on 16 vCPUs (AMD EPYC), summing to 28 s.", "Together these used 3.9 vCPU-hours."]}}